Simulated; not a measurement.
{"formula": "Rh8InSb2", "space_group": "Immm", "property": "optical response and colour of a metal", "method": {"name": "r²SCAN", "program": "dft", "known_error": "In our tests on 21 metals, its reflectance near 633 nm missed the measured one by 4 percentage points in the median, but by 19 to 28 in copper, TiN and AuAl₂, and in an earlier test by 38 in VN."}, "notes": ["The spectrum is that of independent particles, without local fields or spin–orbit coupling. The free electrons' damping isn't calculated, but taken as 0.1 eV. The transitions between bands are smeared by 0.1 eV, and their lifetimes, which would smooth peaks and dips, are left out.", "A reflectance is a flat surface's at normal incidence, and the colour is that of its mirror reflection in daylight. They and ε are means over polarisations. The film is free-standing and has that mean ε, and the sunlight is AM1.5G. The sphere is far smaller than the wavelength, and a value for a range is a mean over photon energy.", "The lowest plasmon is taken as the first energy at which ε₁ rises through zero with an ε₂ under 2, or under 5 if that zero is sharp. The strongest peak of energy loss can lie far higher. Over 8 eV ε₁ often grazes zero, so the plasmon can be many eV wide, and another zero could have counted. Its energy hasn't been tested against measurement."], "structure": {"cell": {"a": 4.04, "b": 7.247, "c": 12.052}, "sites": [["Rh", "4g", 0, 0.2643, 0], ["Rh", "4i", 0, 0, 0.1598], ["Rh", "8l", 0, 0.2457, 0.3307], ["In", "2b", 0, 0.5, 0.5], ["Sb", "4j", 0.5, 0, 0.3319]], "relaxed_in": "r²SCAN", "starting_structure": "a calculated one from the Alexandria database"}, "values": {"unscreened_plasma_energy_of_free_electrons_eV": 2.45, "least_unscreened_plasma_energy_over_polarisations_eV": 2.3, "polarisation_of_plasmon_and_onset": "along b", "lowest_plasmon_eV": 18.1, "interband_onset_eV": null, "reflectance_percent": {"450 nm": 63, "550 nm": 63, "633 nm": 66, "650 nm": 67}, "permittivity_at_633_nm": {"ε1": -11, "ε2": 27}, "interband_ε2": {"0.5 eV": 97, "0.75 eV": 84, "1 eV": 66, "1.25 eV": 55, "1.5 eV": 44, "2 eV": 26, "3 eV": 13, "5 eV": 5.9}, "plasmonic_quality_−ε1/ε2_at_633_nm": 0.39, "colour_CIELAB": {"L*": 84, "a*": 1, "b*": 1, "C*": 1}, "sunlight_absorbed_by_an_opaque_piece_percent": 33, "daylight_through_a_10_nm_film_percent": 17, "width_of_hyperbolic_range_eV": 0.0, "absorption_of_a_small_sphere_in_water_um2_per_um3": {"400 to 700 nm": 13, "700 to 1350 nm": 3.0}, "mean_interband_ε2_from_800_to_2500_nm": 67}, "ground_state": {"method": "r²SCAN", "program": "dft", "energy_above_hull_meV_per_atom": 82, "magnetic_order": "none"}, "notes_on_the_results": {"notes": ["The free electrons' plasma energy is 2.45 eV (2.3 along a, 2.7 along b and 2.4 along c). The plasmon is given for light polarised along b, where the crystal conducts best. That polarisation's ε₁ first rises through zero at 0.26 eV, but with an ε₂ of 150 that is too damped to count as a plasmon. The lowest zero that is sharp, or has little loss, is the plasmon at 18.10 eV.", "For light polarised along b, the ε₂ of the transitions between bands is already over 1 at 0.3 eV, the lowest energy that is looked at, so no onset is given. A clear window, in which it stays under 1 just above the plasmon, is looked for only where the plasmon lies under 5 eV.", "At 633 nm, depending on the polarisation, it reflects 64% along a, 70% along b and 64% along c, a contrast of 6 points.", "The absorption of a small sphere of it in water has no strong, clear peak between 0.5 and 5 eV, but rises to 77 μm² per μm³ by 5 eV. The sphere's plasmon needs ε₁ near −3.5 and a small ε₂.", "From 6.82 eV to 8 eV, the highest that is looked at, ε₁ is negative for one polarisation and positive for another, and that is the widest of several such stretches. But to count as hyperbolic it has to be larger in size than ε₂ in both, and no such range is 0.05 eV wide. Within that stretch it comes nearest at 7.68 eV, where ε is 0.20 + 4.3i along a, −0.63 + 4.4i along b and 0.54 + 4.5i along c."]}, "run_times": {"this_property": ["r²SCAN single point with independent-particle optics (11 atoms, 324 k-points, 162-point k-mesh for the optics, 184 bands, k·p interpolation between the k-points): 3.3 min on 4 vCPUs (Intel Xeon)."]}}